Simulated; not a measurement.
{"formula": "Mg2GeS4", "space_group": "Pnma", "property": "point defect", "of": {"defect": "Ge vacancy"}, "method": {"name": "HSE06 supercell at one k-point, with the atoms held where r²SCAN left them after a search in PBEsol, and corrected for its size", "program": "VASP 6.6.1, with our DFT code for the band gap and the permittivities, and pydefect 0.10.1 for the correction", "known_error": "This sort of defect wasn't checked systematically, but donors' levels deeper than 0.1 eV were 0.3 eV from measured ones on average, and anion vacancies' 0.5 eV; it binds localised holes less deeply than our study in r²SCAN, by up to 2 eV in the widest gaps."}, "notes": ["Charges from +4 to −4 were calculated, in a supercell of 56 atoms whose images lie 9.6 Å apart. There, at one mean-value k-point, away from Γ, VASP relaxed 63 defect structures with PBEsol, and then, with r²SCAN, the best at each charge that the defect held. A relaxation stops, often at its first step in the second functional, once it is predicted to gain under 4 meV more in the first or 8 meV in the second, and that gain is counted. One that runs out of steps may have up to 50 meV left. The size correction (after Kumagai and Oba) uses a static permittivity of 8.8 to 10.0 by axis.", "At a charge of −2 or above, the vacancy's holes can bond the anions around it in many ways. So further starting structures brought those anions together, or moved one towards the empty site. The most promising new structures, if any, were also relaxed in r²SCAN, and count where it finds them clearly lower. A still lower one isn't ruled out.", "The remaining notes are on the crystal's structure and ground state.", "The gap in r²SCAN is typically 20 to 30% too narrow, by our tests."], "caution": "Some of these results are doubtful; see the notes after them.", "values": {"host_band_gap_eV": 3.5, "stable_charges": null, "transition_levels": [{"charges": "+2/+1", "above_valence_band_eV": 1.49, "below_conduction_band_eV": 2.01}, {"charges": "+1/0", "above_valence_band_eV": 1.54, "below_conduction_band_eV": 1.96}, {"charges": "0/-2", "above_valence_band_eV": 2.63, "below_conduction_band_eV": 0.86}, {"charges": "-2/-4", "above_valence_band_eV": null, "below_conduction_band_eV": null}]}, "structure": {"cell": {"a": 12.83, "b": 7.463, "c": 6.024}, "sites": [["Mg", "4a", 0, 0, 0], ["Mg", "4c", 0.2307, 0.25, 0.4957], ["Ge", "4c", 0.4107, 0.25, 0.913], ["S", "4c", 0.0685, 0.25, 0.744], ["S", "4c", 0.4075, 0.25, 0.2763], ["S", "8d", 0.167, 0.5179, 0.2492]], "relaxed_in": "r²SCAN", "starting_structure": "a calculated one from the Materials Project"}, "ground_state": {"method": "r²SCAN", "program": "our DFT code", "energy_above_hull_meV_per_atom": 0, "magnetic_order": "none"}, "notes_on_the_results": {"notes": ["VASP then ran HSE06 on nine of the defect's structures and on the perfect cell, with the atoms held. Those are the states that were stable in r²SCAN or might become so, and the hybrid hasn't tested any other charge. The valence-band top is the perfect cell's highest level, moved by r²SCAN's step from its k-point to the true top, and the gap of 3.5 eV is HSE06's by our DFT code.", "A hybrid can put a charge's structures and spins in another order than r²SCAN does, and tends to favour bonds between anions. So any other one that r²SCAN had relaxed was to be repeated too, if by r²SCAN's differences of energy it would come within 0.2 eV of being stable in HSE06, within 0.5 eV at a charge that HSE06 hadn't yet run, or within 0.8 eV where it has more such bonds than r²SCAN's choice. That added one run, at a charge of +1, but that changes none of the stable states.", "The level (+2/+1) lies 1.49 eV above the valence-band top and 2.01 eV below the conduction-band bottom. (+1/0) lies 1.54 eV above the valence-band top and 1.96 eV below the conduction-band bottom. (0/−2) lies 2.63 eV above the valence-band top and 0.86 eV below the conduction-band bottom. It takes more than one electron at once (negative U), and there the charge −1 lies 0.46 eV higher.", "At a charge of −4, its 4 nearest S (at first 2.19 to 2.23 Å away) move by up to 0.3 Å outwards. At a charge of −2, its 4 nearest S (at first 2.19 to 2.23 Å away) move by up to 0.3 Å outwards and 0.6 Å inwards, and two S have formed a bond of 2.13 Å. At a charge of 0, one S atom nearby moves 2.1 Å, into the empty site, and then has 2 S at 2.08 Å. At a charge of +1, with one unpaired electron and 93% of the atoms' spin on two S, one S atom nearby moves 2.1 Å, into the empty site, and then has 2 S at 2.06 Å. At a charge of +2, one S atom nearby moves 2.3 Å, into the empty site, and then has 3 S at 2.08 Å.", "At a charge of +2 it has in effect become S on Ge's site beside a vacancy of S. No barrier to that change was calculated, so a plain vacancy may persist, with other levels. Only the nearest neighbours are listed, so longer bonds may be left out.", "The study in r²SCAN has these doubts, which the hybrid hasn't tested. With the Fermi level at the conduction-band bottom, Mg on Ge's site and a distant vacancy of Mg together may cost less, so there this vacancy may turn into such a pair.", "The charge +1 is stable by only 0.03 eV, which is within this method's error, so it may not be stable at all. HSE06 often makes so wide a gap too narrow, by a few tenths of an eV or, in the widest, by over 2 eV, so levels may lie further from one edge or both than is given, and one just inside the true gap may be missed.", "Separate calculations, on this crystal or similar ones, suggest that, at a charge of −3 or −4, the vacancy may have a lower structure than this search found, in which an atom of another element has left its own site for the empty one. So the values that this is estimated to change most aren't given, and others may be off by some tenths of an eV. The other values and notes are for the structures that were found, which may persist behind a barrier that wasn't calculated."]}, "run_times": {"this_property": ["Our DFT code, r²SCAN single point (28 atoms, 18 k-points): 12 s on 4 vCPUs (AMD EPYC).", "Our DFT code, HSE06 single point with band energies (28 atoms, 18 k-points, bands at 1 k-point): 98 s on 32 vCPUs (AMD EPYC).", "Our DFT code, r²SCAN single point with band energies (28 atoms, 32 k-points, bands at 4 k-points): 22 s on 4 vCPUs (AMD EPYC).", "Our DFT code, r²SCAN DFPT Γ-point phonons, permittivity and Born charges with their ground state (28 atoms, 36 k-points, further k-points of its own for the field's response): 2.9 min on 16 vCPUs (AMD EPYC).", "pydefect, finite-size charge corrections, 82 runs: 2 to 4 s each on 4 vCPUs, summing to 3.4 min.", "Its runs, timed or not, include those on the perfect crystal, and the semilocal search for the defect's structures."]}}